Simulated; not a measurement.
{"formula": "Tl2CuCl2F2", "space_group": "Cmce", "property": "altermagnetism and spin splitting", "method": {"name": "r²SCAN+U+rVV10 (U = 3 eV on Cu)", "program": "dft", "known_error": "Its classing of a given order agreed with a second analysis for all 137 antiferromagnets in our tests, so it is as sure as the calculated order and structure."}, "notes": ["The values leave out spin–orbit coupling.", "The remaining notes are on the crystal's structure and ground state.", "In our tests on five chlorides and bromides, the gap in r²SCAN with a U was up to 1.5 eV too narrow. We have tested no fluoride, whose gap may be several eV too narrow.", "r²SCAN+U+rVV10 can choose the wrong magnetic order, or give one to a crystal that really has none.", "Where Cu is beyond divalent, the gap and the moments can be false: r²SCAN with a U gave both to LaCuO₃, whose films are paramagnetic metals (Wang et al., arXiv:2504.07369, 2025)."], "values": {"is_altermagnet": false, "largest_spin_moment_within_a_sphere_μB": 0.7, "best_other_order_less_best_altermagnet_meV_per_magnetic_atom": -4.8}, "structure": {"cell": {"a": 14.795, "b": 6.323, "c": 6.323}, "sites": [["Tl", "8d", 0.3753, 0, 0], ["Cu", "4a", 0, 0, 0], ["Cl", "8d", 0.1566, 0, 0], ["F", "8f", 0, 0.212, 0.212]], "relaxed_in": "r²SCAN+U+rVV10 (U = 3 eV on Cu)", "starting_structure": "a calculated one, made by putting other elements into a structure from the Materials Project or the Crystallography Open Database and relaxing it with the learned potential PET-OMat"}, "ground_state": {"method": "r²SCAN+U+rVV10", "program": "dft", "energy_above_hull_meV_per_atom": 5, "magnetic_order": "antiferromagnetic"}, "notes_on_the_results": {"notes": ["In the calculated order, spins are parallel out to 6.32 Å, and opposed in all of the Cu–Cu pairs at 8.04 Å and in none at 8.94 Å. The real crystal's pattern can be another.", "It isn't an altermagnet, since a translation takes one spin's atoms to the other's, which makes the two spins' bands the same at every k-point. Of the orders that were searched, the best altermagnet lies 4.8 meV per Cu higher. That compares the best order of each sort on the structure and k-points of the search's rougher runs, and so leaves out what each gains by relaxing."]}}